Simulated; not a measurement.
{"formula": "AlTi2VO6", "space_group": "P1", "property": "refractive index and optical absorption", "method": {"name": "r²SCAN+U by independent particles, moved to HSE06's gap, without excitons, local fields, phonons or spin–orbit coupling", "program": "dft", "known_error": "We have no test on magnets, and in our tests on 54 other crystals with direct gaps over 1.2 eV, it missed the refractive index measured below the gap by 3% on average."}, "notes": ["In a magnet one shift for all transitions is crude, and those within an ion's own shell, which colour many such crystals, are missing.", "HSE06 can hold up moments and open a false gap in a compound that is really a metal, as many with one d electron or a mixed valence are.", "The onsets share the error of HSE06's gap. In our tests on seven magnetic oxides of Ti or V, HSE06's gap was 0.9 to 2.2 eV wider than the measured one.", "The remaining notes are on the crystal's structure and ground state.", "In our tests on oxides, the gap in r²SCAN with a U missed measured ones by 0.5 eV on average, and was about as often too wide as too narrow.", "r²SCAN+U can choose the wrong magnetic order, or give one to a crystal that really has none.", "With a U, an order of the d orbitals can distort a crystal far more than it really does."], "caution": "The crystal's structure or ground state is in some doubt; see the notes after the results.", "structure": {"cell": {"a": 5.04, "b": 5.042, "c": 5.385, "alpha": 62.12, "beta": 89.85, "gamma": 60.13}, "sites": [["Al", "1a", 0, 0, 0], ["Ti", "1a", 0.3008, 0.4037, 0.8977], ["Ti", "1a", 0.7986, 0.4038, 0.3943], ["V", "1a", 0.4975, 0.0058, 0.4958], ["O", "1a", 0.0743, 0.1934, 0.197], ["O", "1a", 0.1865, 0.2, 0.7135], ["O", "1a", 0.3878, 0.5391, 0.1982], ["O", "1a", 0.6106, 0.4792, 0.7167], ["O", "1a", 0.736, 0.8741, 0.199], ["O", "1a", 0.9079, 0.903, 0.712]], "relaxed_in": "r²SCAN+U (U = 1.4 eV on Ti and 1 eV on V)", "starting_structure": "a calculated one from the Alexandria database"}, "values": {"refractive_index_at_long_wavelengths": 2.53, "electronic_permittivity": 6.42, "refractive_index_at_589_nm": 3.22, "refractive_index_at_589_nm_by_polarisation": {"nearly perpendicular to the ab plane": 2.3, "at 22° from b": 3.2, "at 9° from a": 3.97}, "birefringence_at_long_wavelengths": 0.189, "birefringence_at_589_nm": 1.671, "abbe_number": null, "onset_of_direct_absorption_at_1_per_μm_eV": 1.67, "onset_above_band_gap_eV": 0.06, "onset_of_direct_absorption_at_10_per_μm_eV": 1.81, "direct_absorption_at_589_nm_per_μm": 16, "efficiency_of_an_ideal_solar_cell_0.5_μm_thick_by_direct_absorption_percent": 28.3}, "ground_state": {"method": "r²SCAN+U", "program": "dft", "energy_above_hull_meV_per_atom": 37, "magnetic_order": "antiferromagnetic"}, "notes_on_the_results": {"notes": ["Every transition is moved up by 0.72 eV, which makes the least direct gap 1.64 eV, as in HSE06. The band gap in HSE06 is 1.61 eV, and without phonons nothing is absorbed between the two.", "The transition across r²SCAN+U's least direct gap is weak: its Kane energy 2|p|²/m is 0.02 eV, as a mean over polarisations. No transition at that point up to 3.0 eV higher has a mean Kane energy of 1 eV.", "Some polarisation reaches 1 per μm at 1.64 eV, and at 1.75 eV all of them do, a spread of 0.11 eV. The first polarisation lies at 34° from c and the last at 31° from a, 88° apart.", "Up to 9 eV, the mean ε₂, smoothed, has peaks of 9.4 at 2.3 eV, 1.5 at 3.2 eV, 1.4 at 4.4 eV and 3.7 at 5.6 eV.", "Light of 589 nm lies above the direct gap, so the index there is the real part of a complex one, which we haven't tested and which can change fast with the wavelength. The mean index doesn't rise from 656 nm to 486, where it is 3.20 and 1.90, so it has no Abbe number.", "Sunlight (AM1.5G) offers 25.1 mA/cm² above the band gap of 1.61 eV, of which a film 500 nm thick on a mirror, with no reflection at its front, absorbs 23.5. With only the radiative loss of a perfect absorber with that gap, a film's efficiency would be 28.3%.", "The remaining notes are on the crystal's structure and ground state.", "The crystal's structure is within 0.1 Å of space group R3.", "The crystal's relaxation began in space group R3 with 10 atoms in the primitive cell, and didn't keep that symmetry."]}, "run_times": {"this_property": ["HSE06 single point with band energies (20 atoms, 32 k-points, bands at 5 k-points, spin-polarised): 78 s on 16 vCPUs (AMD EPYC).", "r²SCAN+U single point with independent-particle optics, 2 runs (20 atoms, 216 k-points, spin-polarised): 94 s (1 k-point for the optics, 55 empty bands) and 28 min (79 empty bands) on 16 vCPUs (AMD EPYC).", "Together these used 8.3 vCPU-hours."]}}